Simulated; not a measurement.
{"formula": "BaSrTeSe", "space_group": "R3m", "property": "surface energy and band edges", "of": {"face": "(1 0 -1 1)", "terminations": ["half a plane of Ba, with Se at 1.00 Å beneath it as cut", "half a plane of Ba, with Te at 0.96 Å beneath it as cut"]}, "method": {"name": "r²SCAN+rVV10 on a slab, with HSE06 for the band edges that are marked so", "program": "dft", "known_error": "In our tests on ten faces, ionisation energies were on average 0.4 eV off in HSE06 and 0.8 in r²SCAN, and up to 1.1 and 1.7 too low (MgO), and seven faces' affinities 0.3 and 0.4 eV off on average, and up to 0.9 and 1.2; the surface energy is untested."}, "notes": ["The cut leaves half of one plane on each side, and a face that ends in a whole plane can have very different values.", "The cut breaks 4.1 Ba–Se (3.30 Å), 4.1 Ba–Te (3.45 Å), 2.7 Sr–Se (3.20 Å) and 2.7 Sr–Te (3.32 Å) bonds per nm², for the two new faces together.", "The slab's two sides differ, so its energy and stress are their means, and any pair of numbers is in the order of the terminations.", "The slab is bare and stoichiometric. A learned potential (PET-OMat) chose its cut and starting positions, from which r²SCAN+rVV10 relaxed it, with its middle held. A reconstruction may have been missed.", "The remaining notes are on the crystal's structure and ground state.", "The gap in r²SCAN+rVV10 is typically 20 to 30% too narrow, by our tests.", "With spin–orbit coupling a gap in r²SCAN+rVV10 is usually too narrow, so it needn't be nearer the real one than the gap without."], "structure": {"cell": {"a": 4.682, "c": 23.055}, "sites": [["Ba", "3a", 0, 0, 0], ["Sr", "3a", 0, 0, 0.49], ["Te", "3a", 0, 0, 0.2403], ["Se", "3a", 0, 0, 0.7489]], "relaxed_in": "r²SCAN+rVV10", "starting_structure": "a calculated one from the Alexandria database", "slab": {"atoms": 48, "thickness_A": 24.0, "surface_cell": {"a": 8.15, "b": 9.36, "gamma": 73.3}}}, "values": {"mean_surface_energy_J_per_m2": 0.71, "ionisation_energy_eV": [3.54, 4.1], "electron_affinity_eV": [1.53, 2.1], "ionisation_energy_hse06_eV": [3.75, 4.31], "electron_affinity_hse06_eV": [1.34, 1.9], "mean_tensile_surface_stress_averaged_over_directions_N_per_m": 0.1, "outer_atoms_move_out_from_slab_middle_A": [{"Ba": -0.15}, {"Ba": -0.11}]}, "ground_state": {"method": "r²SCAN+rVV10", "program": "dft", "energy_above_hull_meV_per_atom": 40, "magnetic_order": "none"}, "notes_on_the_results": {"notes": ["The values leave out spin–orbit coupling, which takes the crystal's gap from 2.00 to 1.77 eV, and can move both band edges.", "Another cut of this face gives 0.73 J/m², as the mean of its two sides."]}, "run_times": {"this_property": ["The learned potential PET-OMat, first guess at the structure, which DFT may not use (4 atoms): 10 s on 4 vCPUs (AMD EPYC).", "The learned potential PET-OMat, screening and relaxations of candidate slabs, 3 runs (at most 128 atoms): from 26 s (1 face) to 2.6 min (13 faces) on 16 vCPUs (AMD EPYC), summing to 4.1 min.", "r²SCAN+rVV10 single point, 15 runs (cell with vacuum): from 47 s (20 atoms, 15 k-points) to 5.0 min (48 atoms, 9 k-points) on 16 vCPUs, summing to 31 min.", "r²SCAN+rVV10 single point, 4 runs: from 20 s (4 atoms, 120 k-points) to 79 s (20 atoms, 6 k-points, cell with vacuum) on 4 vCPUs (Intel Xeon), summing to 2.7 min.", "r²SCAN+rVV10 relaxation in a fixed cell, 8 runs (cell with vacuum): from 2.3 min (20 atoms, 8 k-points, 4 steps) to 8.1 min (48 atoms, 4 k-points, 4 steps) on 16 vCPUs, summing to 43 min.", "r²SCAN+rVV10 single point with band energies, 4 runs (cell with vacuum): from 3.1 min (28 atoms, 15 k-points, bands at 18 k-points) to 13 min (48 atoms, 9 k-points, bands at 17 k-points) on 16 vCPUs, summing to 36 min.", "r²SCAN+rVV10 single point with band energies, 2 runs (4 atoms, bands at 1 k-point): 11 s (64 k-points) and 11 s (49 k-points) on 4 vCPUs (Intel Xeon).", "HSE06 single point, 5 runs: from 17 s (4 atoms, 64 k-points) to 22 min (32 atoms, 4 k-points, cell with vacuum) on 16 vCPUs, summing to 56 min.", "Together these used 45 vCPU-hours.", "These runs were for 4 cuts of its faces together."]}}